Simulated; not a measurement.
{"material": "amorphous SiO₂/largely crystalline HfO₂ with an oxide layer of 75% Mg and 25% Zr", "family": "dipole layers between amorphous silica and largely crystalline hafnia", "design": {"dopant": "Zr", "codopant": "Mg", "share": 75}, "added_cations_1e14_per_cm2": {"Mg": 5.44, "Zr": 1.81}, "method": "Learned potentials made this structure. NEP89 quenched the two films, and PET-MAD relaxed them, and then, with every mass set to 25 u, melted the middle of the stack at 5000 K, held it at 3200 K for 4.5 ps, cooled it to 1400 K in 9 ps and then to 100 K, and relaxed it. r²SCAN at 500 eV (PAW, Γ point, dipole correction) then relaxed it for up to 12 steps, towards 0.12 eV/Å. Atoms tagged 0 stayed where the potentials put them, and those tagged 2 moved as one body. The undoped stacks' and crystalline oxides' values were calculated beforehand in the DFT code, with the same PAW files. A threshold shift is the vacuum step of a blank, which is the same stack with a layer of HfO₂, less this stack's.", "check_against_measurements": "This method missed its check: for six elements, differences between mean shifts were 0.32 V off, where 0.25 was allowed and predicting no change gives 0.44. That supports a large change's direction, and not its size. The other quantities are unchecked. No measured shift was compared for Zr.", "limits": "There is no silicon channel, gate metal or fixed charge, and the layer was put at the interface by hand. The potentials have no explicit long-range electrostatics. PET-MAD's energies favour large dipoles more than r²SCAN's do, so it probably exaggerates differences between layers. The slab's free faces can set its gap. The melt's height is fixed by an assumed volume for each oxide, which the added thickness mostly repeats.", "note": "This is one small glass. Its step scatters from glass to glass by 0.6 to 1.2 V, depending on the layer, so only the mean of many is a prediction. A state's shares are as the DFT code divides it among the atoms, and another division would give other shares.", "zero_of_the_shifts": "The blank only adds HfO₂ to HfO₂, which should shift nothing, yet its vacuum step lies 0.26 ± 0.05 V from that of the stack with no layer, for an unknown cause. So the zero of these shifts is unsure by about that much, and those from the blank were mostly more negative than the measured ones. This layer's mean shift is negative from the blank and positive from the stack with no layer, so the calculation doesn't show which way it moves a threshold.", "threshold_shift_of_all_cells_V": {"mean": -0.155, "standard_error": 0.074, "cells": 128, "mean_from_the_stack_with_no_layer": 0.11}, "r2SCAN": {"vacuum_step_hafnia_less_silica_eV": -0.905, "slab_gap_eV": 4.276, "highest_filled_state_shares": {"O": 0.95, "Si": 0.0, "Hf": 0.02, "Mg": 0.01, "Zr": 0.01}, "lowest_empty_state_shares": {"O": 0.39, "Si": 0.0, "Hf": 0.61, "Mg": 0.0, "Zr": 0.0}, "threshold_shift_V": -0.952, "largest_force_left_eV_per_angstrom": 0.118, "dopants": {"Mg": {"effective_coordination_number": 4.19, "oxygen_bond_angstrom": 2.062, "share_of_its_oxygens_on_Si": 0.5, "share_of_its_oxygens_on_Hf": 0.58}, "Zr": {"effective_coordination_number": 4.59, "oxygen_bond_angstrom": 2.05, "share_of_its_oxygens_on_Si": 0.33, "share_of_its_oxygens_on_Hf": 0.67}}, "Si_O_Si_bridges": 43, "oxygens_on_one_Si": 10, "O_O_bonds": 0}, "structure_from_the_learned_potentials": {"cell_angstrom": [10.5, 10.5, 28.0], "elements": "O O Si O Si O O O O O Si Si O O O O O O O Si O O Si O O O O O Si O O O O Si O Si O Si O O Si O O O Si O O O Si O Si Si Si Si Si O O O O O O O O O Si Si Si Si O Si O Si Hf O O O Hf Hf O O O O O O Hf Hf O O O O O O O O O O O O O O O Hf Hf O O Hf Hf O O Hf Hf O O O Hf O O Hf Hf Hf O Hf O O O O O Hf O O Hf Hf O Hf O O O O Hf Hf O O Hf Hf O O O Mg Zr Mg O Mg O O Mg Mg Zr O O Mg O O", "tags": "000100110111100000111011001101010000010101100100101111111100111110000000112212212121222121111221222222112111122221221122112121122211211112121112111111111111111111", "positions_angstrom": [[3.497, 2.172, 6.122], [4.709, 10.22, 8.449], [0.591, 2.062, 8.484], [7.456, 2.534, 9.447], [2.102, 1.363, 6.132], [1.678, 7.81, 5.024], [0.926, 2.32, 10.043], [6.609, 2.828, 12.798], [9.574, 1.588, 8.14], [8.565, 0.432, 10.346], [6.843, 4.068, 9.651], [9.384, 5.259, 11.275], [5.585, 3.955, 10.685], [1.025, 2.388, 5.467], [9.637, 4.157, 6.215], [4.038, 8.484, 5.676], [7.383, 0.137, 8.091], [5.687, 0.768, 6.282], [4.746, 6.912, 10.672], [5.466, 3.867, 12.33], [10.242, 6.02, 10.03], [10.448, 8.305, 8.757], [4.508, 0.972, 9.48], [8.037, 4.748, 10.497], [1.365, 6.654, 7.405], [8.922, 6.267, 7.836], [8.214, 7.68, 10.048], [2.35, 7.803, 9.662], [2.509, 8.99, 5.782], [8.992, 9.06, 12.157], [2.26, 10.498, 5.257], [2.966, 0.81, 10.082], [4.19, 7.248, 8.053], [8.236, 1.189, 8.959], [9.948, 6.637, 5.489], [6.011, 10.142, 7.423], [7.526, 5.428, 5.795], [3.599, 6.716, 9.519], [5.747, 3.474, 6.197], [8.584, 2.882, 18.214], [4.978, 2.168, 6.736], [8.854, 6.433, 12.277], [4.722, 6.268, 15.584], [4.911, 2.234, 8.38], [9.001, 5.64, 6.344], [4.043, 7.528, 13.219], [5.216, 6.1, 6.157], [1.629, 1.094, 7.68], [1.702, 1.19, 11.006], [0.963, 3.523, 7.844], [5.144, 7.001, 12.244], [9.415, 7.108, 9.113], [3.081, 10.322, 15.47], [2.828, 2.516, 13.66], [8.117, 7.766, 11.694], [2.958, 5.27, 9.653], [5.701, 5.446, 12.866], [2.111, 1.848, 12.374], [6.573, 4.87, 8.25], [2.074, 9.091, 7.335], [4.68, 9.963, 15.62], [5.488, 0.946, 10.705], [0.503, 0.124, 11.341], [3.154, 1.312, 14.714], [9.418, 0.058, 11.717], [6.244, 4.941, 6.643], [4.938, 7.596, 6.685], [1.471, 7.997, 8.33], [6.199, 8.6, 6.957], [1.042, 6.544, 5.806], [1.518, 5.007, 5.522], [0.704, 3.779, 6.242], [10.049, 9.3, 18.843], [3.63, 2.49, 17.825], [6.485, 6.634, 21.161], [9.985, 4.111, 20.971], [6.711, 3.972, 18.785], [8.235, 5.519, 21.453], [8.231, 9.398, 22.907], [1.28, 6.149, 15.465], [6.485, 4.11, 20.969], [6.231, 2.109, 18.47], [2.984, 6.634, 21.162], [10.482, 4.253, 11.761], [4.734, 5.52, 21.453], [1.233, 0.271, 21.439], [8.238, 6.959, 22.973], [10.154, 0.292, 17.386], [9.984, 1.391, 21.153], [2.999, 7.816, 17.117], [8.311, 8.036, 19.032], [8.695, 1.119, 12.698], [9.899, 5.383, 17.199], [4.732, 9.399, 22.91], [4.735, 6.958, 22.976], [8.274, 5.289, 19.276], [6.482, 9.362, 20.957], [4.733, 4.145, 22.922], [9.985, 6.637, 21.151], [4.732, 1.703, 22.967], [9.985, 9.365, 20.955], [6.485, 8.109, 22.543], [6.583, 5.661, 15.033], [4.674, 10.474, 19.135], [2.984, 9.36, 20.956], [8.312, 6.742, 17.486], [10.152, 3.961, 18.823], [7.703, 7.201, 15.414], [9.97, 8.052, 17.06], [1.233, 5.519, 21.452], [9.985, 8.107, 22.538], [1.235, 4.145, 22.924], [1.234, 1.703, 22.97], [1.211, 8.036, 18.959], [2.984, 8.108, 22.544], [2.984, 1.386, 21.151], [1.318, 10.481, 19.35], [4.949, 1.084, 17.321], [9.984, 2.853, 22.551], [6.484, 2.852, 22.549], [0.996, 3.386, 17.154], [2.932, 9.17, 18.773], [8.233, 4.145, 22.925], [7.869, 4.25, 14.608], [2.983, 4.11, 20.968], [4.856, 4.988, 19.176], [6.68, 5.13, 17.073], [4.733, 0.27, 21.437], [1.23, 6.958, 22.973], [6.484, 1.386, 21.155], [8.156, 1.048, 17.366], [2.767, 3.888, 18.861], [8.234, 1.703, 22.971], [4.611, 6.474, 17.607], [1.167, 2.731, 19.428], [6.645, 1.865, 15.967], [6.382, 7.63, 17.446], [1.233, 9.398, 22.909], [1.242, 6.605, 17.461], [8.234, 0.273, 21.438], [8.28, 0.075, 19.263], [6.584, 10.189, 17.383], [6.402, 8.981, 18.951], [2.984, 2.852, 22.547], [1.139, 5.387, 19.281], [1.834, 3.551, 14.35], [2.903, 5.349, 17.517], [7.078, 1.518, 11.465], [0.356, 4.183, 15.478], [2.983, 7.266, 14.877], [2.808, 0.146, 17.112], [1.299, 4.556, 10.228], [6.597, 7.827, 12.256], [9.645, 2.499, 15.372], [6.711, 9.15, 15.683], [10.233, 9.604, 15.72], [7.939, 2.217, 14.464], [8.373, 10.396, 15.482], [4.088, 3.341, 12.999], [1.357, 1.407, 17.909], [1.883, 9.357, 14.992], [4.584, 7.916, 19.153]]}, "structure_after_r2SCAN": {"cell_angstrom": [10.5, 10.5, 28.0], "elements": "O O Si O Si O O O O O Si Si O O O O O O O Si O O Si O O O O O Si O O O O Si O Si O Si O O Si O O O Si O O O Si O Si Si Si Si Si O O O O O O O O O Si Si Si Si O Si O Si Hf O O O Hf Hf O O O O O O Hf Hf O O O O O O O O O O O O O O O Hf Hf O O Hf Hf O O Hf Hf O O O Hf O O Hf Hf Hf O Hf O O O O O Hf O O Hf Hf O Hf O O O O Hf Hf O O Hf Hf O O O Mg Zr Mg O Mg O O Mg Mg Zr O O Mg O O", "tags": "000100110111100000111011001101010000010101100100101111111100111110000000112212212121222121111221222222112111122221221122112121122211211112121112111111111111111111", "positions_angstrom": [[3.497, 2.172, 6.122], [4.709, 10.22, 8.449], [0.591, 2.062, 8.484], [7.505, 2.56, 9.435], [2.102, 1.363, 6.132], [1.678, 7.81, 5.024], [0.958, 2.349, 10.039], [6.83, 3.082, 12.747], [9.574, 1.588, 8.14], [8.624, 0.422, 10.314], [6.928, 4.102, 9.627], [9.418, 5.321, 11.296], [5.664, 4.039, 10.622], [1.025, 2.388, 5.467], [9.637, 4.157, 6.215], [4.038, 8.484, 5.676], [7.383, 0.137, 8.091], [5.687, 0.768, 6.282], [4.89, 6.985, 10.549], [5.676, 4.1, 12.26], [10.276, 6.049, 10.035], [10.448, 8.305, 8.757], [4.564, 0.981, 9.482], [8.114, 4.794, 10.471], [1.365, 6.654, 7.405], [8.922, 6.267, 7.836], [8.244, 7.745, 10.005], [2.362, 7.81, 9.656], [2.509, 8.99, 5.782], [9.092, 9.173, 12.134], [2.26, 10.498, 5.257], [3.027, 0.855, 10.072], [4.19, 7.248, 8.053], [8.236, 1.189, 8.959], [9.948, 6.637, 5.489], [6.011, 10.142, 7.423], [7.526, 5.428, 5.795], [3.636, 6.745, 9.526], [5.747, 3.474, 6.197], [9.334, 3.476, 18.21], [4.978, 2.168, 6.736], [8.9, 6.56, 12.238], [5.521, 6.924, 15.33], [4.911, 2.234, 8.38], [9.001, 5.64, 6.344], [4.131, 7.728, 12.967], [5.216, 6.1, 6.157], [1.629, 1.094, 7.68], [1.797, 1.27, 11.008], [0.963, 3.523, 7.844], [5.288, 7.144, 12.114], [9.432, 7.108, 9.102], [3.768, 10.756, 15.319], [3.059, 2.79, 13.501], [8.209, 7.907, 11.632], [3.002, 5.301, 9.715], [5.932, 5.668, 12.725], [2.274, 1.978, 12.334], [6.573, 4.87, 8.25], [2.074, 9.091, 7.335], [5.38, 10.472, 15.352], [5.573, 0.951, 10.685], [0.617, 0.198, 11.379], [3.605, 1.738, 14.591], [9.518, 0.161, 11.671], [6.244, 4.941, 6.643], [4.938, 7.596, 6.685], [1.471, 7.997, 8.33], [6.199, 8.6, 6.957], [1.042, 6.544, 5.806], [1.518, 5.007, 5.522], [0.704, 3.779, 6.242], [10.829, 9.936, 18.627], [4.296, 3.026, 17.59], [7.306, 7.296, 20.937], [10.806, 4.773, 20.748], [7.515, 4.603, 18.585], [9.056, 6.18, 21.23], [9.052, 10.059, 22.683], [1.926, 6.574, 15.313], [7.306, 4.771, 20.746], [6.963, 2.789, 18.145], [3.806, 7.295, 20.939], [10.514, 4.323, 11.811], [5.555, 6.181, 21.229], [2.054, 0.933, 21.215], [9.059, 7.62, 22.75], [10.947, 0.885, 17.148], [10.805, 2.052, 20.929], [3.738, 8.364, 16.911], [9.082, 8.69, 18.802], [8.848, 1.31, 12.574], [10.609, 5.954, 17.05], [5.553, 10.06, 22.687], [5.556, 7.62, 22.752], [9.041, 5.966, 19.065], [7.303, 10.024, 20.734], [5.554, 4.806, 22.698], [10.806, 7.298, 20.928], [5.554, 2.365, 22.744], [10.806, 10.026, 20.732], [7.306, 8.77, 22.32], [7.334, 6.204, 14.805], [5.479, 11.098, 18.929], [3.806, 10.021, 20.733], [9.074, 7.355, 17.284], [10.945, 4.544, 18.655], [8.512, 7.702, 15.185], [10.759, 8.615, 16.862], [2.055, 6.181, 21.228], [10.806, 8.768, 22.314], [2.056, 4.807, 22.7], [2.055, 2.364, 22.746], [1.984, 8.645, 18.761], [3.806, 8.77, 22.32], [3.805, 2.047, 20.928], [2.114, 11.112, 19.135], [5.693, 1.675, 17.087], [10.806, 3.514, 22.327], [7.305, 3.513, 22.326], [1.627, 3.922, 16.92], [3.702, 9.756, 18.595], [9.054, 4.806, 22.702], [8.46, 4.7, 14.228], [3.804, 4.771, 20.744], [5.65, 5.62, 18.937], [7.489, 5.71, 16.825], [5.554, 0.931, 21.214], [2.051, 7.619, 22.75], [7.305, 2.048, 20.931], [8.968, 1.728, 17.12], [3.603, 4.503, 18.652], [9.055, 2.364, 22.748], [5.376, 7.1, 17.358], [1.999, 3.362, 19.218], [7.164, 2.358, 15.663], [7.162, 8.269, 17.197], [2.054, 10.059, 22.686], [1.993, 7.168, 17.287], [9.055, 0.934, 21.214], [9.104, 0.732, 19.035], [7.373, 10.831, 17.165], [7.187, 9.626, 18.729], [3.805, 3.513, 22.324], [1.953, 5.992, 19.049], [2.023, 3.832, 14.104], [3.697, 5.914, 17.258], [7.097, 1.597, 11.524], [0.816, 4.727, 15.356], [3.519, 7.752, 14.746], [3.578, 0.634, 16.943], [1.344, 4.599, 10.29], [6.704, 8.031, 12.195], [9.936, 3.041, 15.555], [7.461, 9.699, 15.519], [10.97, 10.148, 15.524], [8.458, 2.66, 14.25], [9.104, 10.96, 15.257], [4.252, 3.617, 12.801], [2.19, 2.026, 17.69], [2.559, 9.78, 14.876], [5.378, 8.526, 18.911]]}, "run_times": ["melt and quench of 2 cells with the learned potential PET-MAD, 64 runs (162 atoms): 2,016 to 4,498 s each on 4 vCPUs (AMD EPYC, Intel Xeon).", "r²SCAN relaxation, 128 runs (162 atoms): 100 to 1,011 s each on 16 vCPUs (AMD EPYC, Intel Xeon).", "HSE06 single point, 4 runs (162 atoms): 415 to 846 s each on 16 vCPUs (AMD EPYC, Intel Xeon)."]}